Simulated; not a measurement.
{"title": "Selective deposition: the packing of a layer of aniline on bare Pt(111)", "series": [{"series": "Selective deposition: a layer of aniline on each surface", "what_changes": "the surface"}, {"series": "Selective deposition: a layer of each inhibitor on bare Pt(111)", "what_changes": "the inhibitor"}], "layer": "a layer of whole aniline molecules", "equation": "aniline → aniline*", "notation": "A star marks what is bound to the surface.", "method": {"slab": "The slab was cut from the bulk crystal, with 4 atomic layers. The lowest 2 are held at the bulk's places. Its pattern was then repeated in a wider cell. For this record DFT relaxed all but the 50 held atoms of the slab's 100 (Pt₁₀₀), in a periodic cell of 13.88 by 13.88 Å at 120° (1.67 nm²) that is 25 Å high.", "dft": "Plane-wave PAW DFT, with a cutoff of 570 eV (around which the plane waves fade out), a 2×2 mesh of k-points shifted from Γ by 0.5 and 0.5 of a step, Gaussian smearing of 0.2 eV and a dipole correction. Each gas is one molecule in a box, at the same cutoff. Structures were converged on r²SCAN+rVV10's own forces, nearly always to 0.04 eV/Å, and to 0.1 unless a doubt says otherwise, by our optimiser, in which a learned potential only chooses the next point. Each energy is then a single point with a search for lower electronic states, magnetic ones included. The values in optB88-vdW, rev-vdW-DF2 and RPBE are such single points on r²SCAN+rVV10's structures, and not those methods' own minima or saddles. RPBE has no dispersion term, so can put a state that dispersion binds, as it does a large adsorbed molecule, far too high.", "form": "Its form is the adsorbed molecule's, with no further reaction. Our rule on r²SCAN+rVV10's rates picked it as the likeliest to last, of the forms that were calculated.", "search": "Molecules were added one at a time, from 405 starts in all, which the potential PET-MAD (PET-MAD-S 1.6, learned from r²SCAN without spin), with D3(BJ) added, relaxed and ranked. The molecules could change their sites, and evenly spaced starts were tried too. The best were also annealed from 450 K with a second learned potential. At each listed coverage DFT took a few steps from the best few of each search, and relaxed the lowest. A lower packing may exist."}, "known_errors": ["This method's transition states missed our check against measurements: r²SCAN+rVV10 put 18 of 19, mostly of small molecules on silicon and metals, lower against the gas than experiments do, and was off by 0.38 eV on average (76% of their mean size, or 3.7 decades in a rate at 250 °C), and rev-vdW-DF2 by 0.30 eV (59%). A second check judged r²SCAN+rVV10's mean errors by pass marks that we fixed beforehand. Its measurements are mostly of small molecules, and its desorptions mostly of weakly bound ones, near 200 K. The 55 free-energy barriers to desorption from metals were 22% off, mostly too high, which passes, but is no better than guessing one value for all (rev-vdW-DF2 was 30% off, mostly too low, and misses). Without Au and Ag r²SCAN+rVV10's error is 32%, which would miss. The 31 on bare oxides and graphite were 18% off, which passes (rev-vdW-DF2 was 29% off, and misses). The 20 prefactors of desorption were 1.5 decades off, mostly too high, which only just passes, but is no better than guessing one value for all. The 16 free-energy barriers to a first reaction on metals were 26% off, mostly too low, which misses (rev-vdW-DF2 was 26% off, mostly too low, and misses). The 14 free-energy barriers to a layer's decomposition on metals were 51% off, mostly too high, which misses, and is no better than guessing one value for all (rev-vdW-DF2 was 50% off, and misses). The worst was four times too high, in a perfect layer that left its fragments no free site, and 3 more layers gave no value. The 10 chances that a precursor reacts at a collision were 4.2 decades off, too high in 8, which misses, and is no better than guessing one value for all (rev-vdW-DF2 was 4.0 decades off, too high in 8, and misses). About half of those references are our estimates from the dose that saturates a face, whereas the calculation is for its best site. The 12 chances that H₂ or CH₄ reacts at a collision with a metal were 1.6 decades off, too high in 12, which passes (rev-vdW-DF2 was 1.0 decades off, too high in 10, and passes). The 43 full layers' densities were 27% off, which misses. On metals the outcome was right for 42 of 43 molecules that react on heating, and 18 of 27 that leave whole, which misses. Another 5 of its slowest cases hadn't ended. No rate was checked for a precursor of Mo, Ru or Hf, on a native oxide, or for any precursor on a layer.", "Of 30 random early layers that were searched again, twice as hard and from another seed, 28 (nine on conductors) were compared in r²SCAN+rVV10, as the other two had since been given another form. The full layer's count changed in 10 (36%), by one molecule in seven and by two in three, so its density is rough. At the same coverage the mean energy of adding moved by 0.05 eV on average (4% of its mean size), either way. The first molecule's moved by over 0.1 eV in five, and by 0.69 eV (32%) at most.", "Every molecule takes one form, that of the first on the clean face, and counts only if it lies about as close to the face as that. Later reactions, such as further bonds to the face or cross-links, are left out, as are the barriers to adding each molecule. The cell holds a whole number of molecules, so the density comes in steps of 0.60 per nm². A real layer has disorder and gaps that so small a cell can't show.", "Energies are electronic ones, extrapolated to no smearing, with no zero-point, thermal or entropy terms and no spin–orbit coupling. They hold for this slab and coverage, and the slab's size wasn't varied for this case.", "These are calculated steps on ideal slabs, and no forecast of whether or where a film grows, even where the methods agree. A rule that we built on such steps called 22 of 50 published cases of selective deposition rightly (44%), where always saying “no selectivity” gets 25."], "coverages": {"about": "An energy of adding is the equation's, for each molecule that was added since the row before, and is negative where that is favourable. Heights are those of each molecule's top atom above the clean face's four highest heavy atoms. The hidden share and the widest opening (a circle's diameter) are of the molecules' van der Waals spheres, seen from straight above. The spacing is the mean distance to the nearest molecule's foot. Charges are Bader's, for each molecule's largest fragment. All but the energies are r²SCAN+rVV10's.", "in_order": [{"molecules": 0, "per_nm2": 0.0, "dipole_e_Å": 0.0, "work_function_eV": 5.81}, {"molecules": 1, "per_nm2": 0.6, "energy_of_adding_eV": {"r²SCAN+rVV10": -2.89, "rev-vdW-DF2": -2.37, "optB88-vdW": -2.19, "RPBE": -0.38}, "bonds_to_the_face": {"C–Pt": {"for_each_molecule": 6.0, "mean_Å": 2.2}}, "heights_Å": [2.9], "spacing_Å": 13.9, "hidden_share": 0.24, "widest_opening_Å": 8.6, "charge_e": 0.34, "dipole_e_Å": 0.99, "work_function_eV": 4.74}, {"molecules": 2, "per_nm2": 1.2, "bonds_to_the_face": {"C–Pt": {"for_each_molecule": 6.0, "mean_Å": 2.19}}, "heights_Å": [2.9, 2.9], "spacing_Å": 7.3, "hidden_share": 0.47, "widest_opening_Å": 7.4, "charge_e": 0.22, "dipole_e_Å": 1.58, "work_function_eV": 4.11}, {"molecules": 3, "per_nm2": 1.8, "is": "the full layer", "bonds_to_the_face": {"C–Pt": {"for_each_molecule": 5.7, "mean_Å": 2.18}}, "heights_Å": [2.9, 2.9, 2.9], "spacing_Å": 6.5, "hidden_share": 0.71, "widest_opening_Å": 2.5, "charge_e": 0.14, "dipole_e_Å": 2.0, "work_function_eV": 3.66}, {"molecules": 4, "per_nm2": 2.4, "is": "one more than the full layer", "bonds_to_the_face": {"N–Pt": {"for_each_molecule": 0.8, "mean_Å": 2.18}, "C–Pt": {"for_each_molecule": 1.5, "mean_Å": 2.19}}, "heights_Å": [2.8, 4.3, 4.4, 5.2], "spacing_Å": 5.4, "hidden_share": 0.87, "widest_opening_Å": 1.6, "charge_e": 0.15, "dipole_e_Å": 2.01, "work_function_eV": 3.64}]}, "full_layer": {"criterion": "By our own criterion the layer is full once further molecules would each gain over 1.0 eV less than the first, on average. That includes 0.2 eV, as its first molecule lies deeper than in the separate calculation on the clean face. The rest is, roughly and within bounds of our own, how much more weakly a molecule could bind and still be taken up and stay at 200 °C.", "molecules": 3, "per_nm2": 1.8, "count_by_each_method_among_the_listed_coverages": {"r²SCAN+rVV10": 3, "rev-vdW-DF2": 3, "optB88-vdW": 3, "RPBE": 4}}, "values": [{"quantity": "the energy of adding the first molecule", "eV": {"r²SCAN+rVV10": -2.89, "rev-vdW-DF2": -2.37, "optB88-vdW": -2.19, "RPBE": -0.38}, "agreement": "The slab's 3 methods with dispersion agree on the sign, and span 0.70 eV, or 24% of r²SCAN+rVV10's value. RPBE, without dispersion, has the same sign as r²SCAN+rVV10."}, {"quantity": "the mean energy of adding a molecule, up to the full layer", "eV": {"r²SCAN+rVV10": -2.4, "rev-vdW-DF2": -1.9, "optB88-vdW": -1.71, "RPBE": 0.17}, "agreement": "The slab's 3 methods with dispersion agree on the sign, and span 0.69 eV, or 29% of r²SCAN+rVV10's value. RPBE, without dispersion, has the opposite sign to r²SCAN+rVV10."}], "desorption": {"about": "Rates are by transition-state theory, from each named method's energies on r²SCAN+rVV10's structures, with a value for each temperature. The spread is the range of the methods' logarithms. rev-vdW-DF2 and optB88-vdW are close kin, so their agreement shows little. Gases are ideal, with their translation, rigid rotation, symmetry number and spin. Calculated vibrations are r²SCAN+rVV10's harmonic ones, of the whole molecule and of the surface's light atoms that it engages. A small imaginary one counts as real, and any under 50 cm⁻¹ is raised to that. Every site is taken to cover 0.2 nm², to match the calculated one, to ignore its neighbours and to trap each molecule that strikes it while it's empty. Desorption follows from that by detailed balance. “At once” marks a constant over kT/h, about 10¹³ s⁻¹, where this theory fails and no spread is given. Tunnelling, other conformers and a weakly bound molecule's free gliding are left out, so the spread isn't the whole error. These are single steps on an ideal face, and not rates of growth. The rates below, of a molecule alone and from the full layer, both take the vibrations of a lone molecule on the clean face.", "celsius": [150, 250, 350, 450], "log10_per_second_alone": {"r²SCAN+rVV10": [-14.2, -7.7, -3.3, -0.2], "rev-vdW-DF2": [-8.0, -2.7, 0.9, 3.4], "optB88-vdW": [-5.8, -0.9, 2.4, 4.7], "spread": [8.4, 6.8, 5.7, 4.9]}}, "notes": ["On a 3×3 mesh of k-points, r²SCAN+rVV10 moves the first molecule's energy by +0.03 eV (1%).", "On a 3×3 mesh of k-points, r²SCAN+rVV10 moves the full layer's mean energy by -0.01 eV (0%)."], "structure": {"about": "The full layer as r²SCAN+rVV10 relaxed it, in Å, without the hydrogens on carbon. The vacuum lies along +z.", "cell_in_the_plane": [[13.88, 0.0], [-6.94, 12.02]], "molecules": ["N -1.93 4.92 15.66; C -2.98 5.60 15.12; C -4.24 4.85 14.93; C -5.44 5.70 14.94; C -5.39 7.13 14.94; C -4.12 7.87 14.90; C -2.91 7.01 14.94; H -1.03 5.35 15.48; H -1.90 3.94 15.41", "N -5.05 12.17 15.65; C -3.98 12.84 15.11; C -2.72 12.10 14.96; C -1.52 12.97 14.97; C -1.59 14.39 14.94; C -2.85 15.12 14.87; C -4.05 14.26 14.93; H -5.94 12.62 15.49; H -5.10 11.20 15.37", "N 2.56 7.26 15.65; C 2.43 8.51 15.14; C 1.13 9.07 14.91; C 0.90 10.53 14.90; C 2.13 11.34 14.97; C 3.43 10.76 14.94; C 3.64 9.30 14.93; H 3.43 6.80 15.42; H 1.77 6.64 15.48"], "atoms_of_the_face_that_they_are_bonded_to": "Pt 2.68 1.57 12.89; Pt 4.14 3.93 12.91; Pt -2.76 11.21 13.02; Pt 5.70 1.51 12.93; Pt 8.18 6.42 12.90; Pt 0.14 11.08 12.97; Pt 9.74 4.07 12.96; Pt -2.67 6.41 12.88; Pt 1.36 8.68 12.82; Pt 2.89 11.35 12.92; Pt 4.14 8.83 12.91; Pt -4.15 8.77 12.96"}, "run_times": ["search for a layer's packing with the learned potential PET-MAD and D3(BJ), 8 runs (114 to 212 atoms): 283 to 755 s each on 32 vCPUs (AMD EPYC, Intel Xeon).", "r²SCAN+rVV10 relaxation, with the learned potential PET-MAD choosing the steps, 5 runs (100 to 198 atoms): 79 to 3,263 s each on 16 vCPUs (AMD EPYC, Intel Xeon).", "r²SCAN+rVV10 single point, with a search for lower electronic states, 12 runs (100 to 198 atoms): 1,229 to 5,916 s each on 16 vCPUs (AMD EPYC, Intel Xeon).", "anneals by molecular dynamics, and relaxations with a learned potential, and not DFT, 7 runs (114 to 198 atoms): 129 to 182 s each on one shared H100.", "r²SCAN+rVV10 start of a relaxation, with the learned potential PET-MAD choosing the steps, 33 runs (114 to 198 atoms): 204 to 2,122 s each on 16 vCPUs (AMD EPYC, Intel Xeon).", "r²SCAN+rVV10 relaxation of a molecule in the DFT code, with the learned potential PET-MAD choosing the steps (14 atoms): 29 s on 8 vCPUs (AMD EPYC).", "r²SCAN+rVV10 single point of a molecule in the DFT code, with a search for lower electronic states (14 atoms): 42 s on 8 vCPUs (AMD EPYC).", "search for a layer's weakest molecule with the learned potential PET-MAD and D3(BJ) (142 atoms): 37 s on 16 vCPUs (Intel Xeon).", "rev-vdW-DF2 single point, with a search for lower electronic states, 6 runs (100 to 156 atoms): 765 to 2,622 s each on 16 vCPUs (AMD EPYC, Intel Xeon).", "optB88-vdW single point, with a search for lower electronic states, 6 runs (100 to 156 atoms): 795 to 3,165 s each on 16 vCPUs (AMD EPYC, Intel Xeon).", "RPBE single point, with a search for lower electronic states, 6 runs (100 to 156 atoms): 650 to 1,875 s each on 16 vCPUs (AMD EPYC, Intel Xeon).", "rev-vdW-DF2 single point of a molecule in the DFT code, with a search for lower electronic states (14 atoms): 124 s on 8 vCPUs (Intel Xeon).", "optB88-vdW single point of a molecule in the DFT code, with a search for lower electronic states (14 atoms): 134 s on 8 vCPUs (Intel Xeon).", "RPBE single point of a molecule in the DFT code, with a search for lower electronic states (14 atoms): 69 s on 8 vCPUs (Intel Xeon).", "r²SCAN+rVV10 single point, with a search for lower electronic states, 3 runs (100 to 142 atoms): 2,024 to 8,019 s each on 32 vCPUs (AMD EPYC, Intel Xeon)."]}